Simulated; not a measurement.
{"material": "amorphous SiO₂/largely crystalline HfO₂ with an oxide layer of 75% Al and 25% Sc", "family": "dipole layers between amorphous silica and largely crystalline hafnia", "design": {"dopant": "Sc", "codopant": "Al", "share": 75}, "added_cations_1e14_per_cm2": {"Al": 5.44, "Sc": 1.81}, "method": "Learned potentials made this structure. NEP89 quenched the two films, and PET-MAD relaxed them, and then, with every mass set to 25 u, melted the middle of the stack at 5000 K, held it at 3200 K for 4.5 ps, cooled it to 1400 K in 9 ps and then to 100 K, and relaxed it. r²SCAN at 500 eV (PAW, Γ point, dipole correction) then relaxed it for up to 12 steps, towards 0.12 eV/Å. Atoms tagged 0 stayed where the potentials put them, and those tagged 2 moved as one body. The undoped stacks' and crystalline oxides' values were calculated beforehand in the DFT code, with the same PAW files. A threshold shift is the vacuum step of a blank, which is the same stack with a layer of HfO₂, less this stack's.", "check_against_measurements": "This method missed its check: for six elements, differences between mean shifts were 0.32 V off, where 0.25 was allowed and predicting no change gives 0.44. That supports a large change's direction, and not its size. The other quantities are unchecked. Measured with Al alone, in other stacks: +40 mV for each 10¹⁴/cm² (Suarez-Segovia et al., IEEE Electron Device Letters), and +0.12 V for 0.56 nm of its oxide (Zheng et al., IEEE Transactions on Electron Devices, 2022). Measured with Sc alone, in other stacks: −0.05 V for a whole film of its oxide, with fixed charge taken out (Adachi et al., ECS Transactions 11(4), 157, 2007).", "limits": "There is no silicon channel, gate metal or fixed charge, and the layer was put at the interface by hand. The potentials have no explicit long-range electrostatics. PET-MAD's energies favour large dipoles more than r²SCAN's do, so it probably exaggerates differences between layers. The slab's free faces can set its gap. The melt's height is fixed by an assumed volume for each oxide, which the added thickness mostly repeats.", "note": "This is one small glass. Its step scatters from glass to glass by 0.6 to 1.2 V, depending on the layer, so only the mean of many is a prediction. A state's shares are as the DFT code divides it among the atoms, and another division would give other shares.", "zero_of_the_shifts": "The blank only adds HfO₂ to HfO₂, which should shift nothing, yet its vacuum step lies 0.26 ± 0.05 V from that of the stack with no layer, for an unknown cause. So the zero of these shifts is unsure by about that much, and those from the blank were mostly more negative than the measured ones.", "threshold_shift_of_all_cells_V": {"mean": 0.098, "standard_error": 0.076, "cells": 128, "mean_from_the_stack_with_no_layer": 0.363}, "r2SCAN": {"vacuum_step_hafnia_less_silica_eV": -0.972, "slab_gap_eV": 4.199, "highest_filled_state_shares": {"O": 0.95, "Si": 0.0, "Hf": 0.04, "Sc": 0.0, "Al": 0.0}, "lowest_empty_state_shares": {"O": 0.39, "Si": 0.0, "Hf": 0.6, "Sc": 0.0, "Al": 0.0}, "threshold_shift_V": -0.857, "largest_force_left_eV_per_angstrom": 0.113, "dopants": {"Al": {"effective_coordination_number": 4.1, "oxygen_bond_angstrom": 1.786, "share_of_its_oxygens_on_Si": 0.45, "share_of_its_oxygens_on_Hf": 0.68}, "Sc": {"effective_coordination_number": 4.99, "oxygen_bond_angstrom": 2.094, "share_of_its_oxygens_on_Si": 0.38, "share_of_its_oxygens_on_Hf": 0.85}}, "Si_O_Si_bridges": 39, "oxygens_on_one_Si": 18, "O_O_bonds": 0}, "structure_from_the_learned_potentials": {"cell_angstrom": [10.5, 10.5, 28.0], "elements": "O O Si O O Si O O O O Si Si O Si O O Si Si Si O Si O O O Si Si O O O O Si Si O O O O Si O O O O O Si O Si Si O Si O O O O Si O O O O O O O O Si O Si Si Si O O Si O O O O O Hf O O O O O O Hf Hf Hf Hf O Hf Hf O O O O O O O Hf O Hf O O O O O O Hf O Hf Hf O O Hf O Hf O O O O O Hf Hf Hf O O Hf O O O Hf O O O Hf Hf O O Hf O O O O Hf Hf O O O Sc O O O O O O Al Al O Al O Al Al O Sc O Al O", "tags": "10011100110111100111001010010100011010000001010000110001011001111111010121122121211112211111222221211221122211222122111111112222111221221211222211111111111111111111", "positions_angstrom": [[9.887, 5.507, 10.577], [4.109, 6.675, 7.193], [1.584, 4.051, 7.717], [9.039, 8.902, 11.972], [7.189, 5.456, 10.836], [0.894, 4.838, 10.691], [2.352, 7.379, 5.44], [8.678, 5.124, 7.334], [4.212, 1.772, 10.047], [8.641, 3.547, 9.429], [1.629, 8.667, 6.161], [2.586, 8.962, 13.323], [2.524, 8.041, 10.131], [1.542, 9.056, 9.293], [9.388, 0.82, 10.818], [1.655, 8.47, 7.787], [7.398, 9.168, 8.25], [8.069, 7.551, 18.182], [5.606, 2.522, 13.923], [4.799, 4.304, 10.676], [3.836, 0.393, 6.018], [2.869, 3.189, 7.249], [1.743, 5.214, 14.55], [0.127, 3.354, 7.552], [4.013, 8.369, 10.701], [7.943, 5.652, 5.97], [7.91, 9.407, 5.15], [0.026, 9.136, 9.797], [6.96, 10.434, 7.329], [4.584, 9.645, 9.843], [5.672, 6.67, 7.613], [6.789, 10.482, 5.709], [5.194, 10.15, 5.468], [2.195, 0.06, 9.411], [5.574, 2.397, 12.311], [5.534, 3.272, 6.375], [9.23, 9.728, 10.616], [0.074, 8.82, 5.673], [6.182, 8.06, 8.309], [6.534, 6.389, 6.282], [7.602, 4.289, 5.097], [2.514, 9.981, 5.766], [3.943, 3.288, 6.019], [3.107, 2.966, 12.19], [9.007, 8.393, 5.875], [5.136, 0.545, 16.1], [3.984, 0.674, 7.624], [2.973, 6.073, 6.187], [8.116, 2.613, 7.0], [3.692, 1.853, 5.264], [0.633, 3.347, 11.279], [1.672, 4.585, 9.296], [9.042, 3.619, 7.848], [3.614, 4.779, 5.365], [7.008, 1.477, 5.064], [4.936, 6.999, 10.617], [8.846, 6.849, 5.323], [1.653, 5.531, 11.971], [8.624, 3.568, 12.019], [8.65, 8.45, 7.474], [5.913, 5.393, 8.581], [3.774, 0.441, 9.222], [4.598, 3.516, 14.728], [8.541, 4.588, 10.681], [4.392, 2.839, 11.263], [5.669, 5.571, 10.206], [10.21, 3.941, 14.16], [7.035, 3.216, 14.321], [7.038, 2.917, 5.834], [7.88, 9.542, 9.716], [1.665, 5.462, 6.938], [5.44, 1.062, 14.594], [0.552, 5.91, 22.929], [9.227, 8.182, 17.16], [1.071, 3.756, 18.756], [8.192, 7.651, 20.921], [5.472, 0.656, 21.116], [7.269, 8.865, 18.763], [8.237, 2.399, 22.875], [9.36, 1.695, 15.834], [0.547, 2.41, 22.934], [0.556, 0.975, 14.929], [0.405, 7.552, 18.551], [10.379, 5.506, 15.526], [3.342, 5.777, 17.911], [0.545, 9.412, 22.936], [6.945, 4.15, 22.502], [2.361, 8.788, 16.323], [4.725, 10.347, 18.913], [9.893, 9.787, 14.563], [2.736, 7.688, 14.36], [10.22, 4.145, 17.272], [8.193, 4.148, 20.917], [8.237, 9.396, 22.881], [5.472, 4.155, 21.112], [1.694, 7.661, 22.507], [0.222, 0.658, 21.118], [0.385, 0.341, 18.593], [2.942, 7.667, 20.92], [4.489, 2.597, 19.298], [7.087, 9.037, 15.363], [8.192, 0.647, 20.922], [5.472, 7.658, 21.114], [10.026, 2.42, 19.198], [1.6, 3.52, 13.326], [0.22, 7.66, 21.12], [4.357, 2.406, 21.402], [6.943, 7.651, 22.505], [7.127, 2.283, 19.026], [4.782, 4.41, 17.11], [1.692, 0.66, 22.51], [8.242, 5.895, 22.876], [9.608, 2.405, 21.404], [4.029, 1.576, 16.828], [5.796, 2.404, 22.929], [2.988, 9.412, 22.88], [2.05, 2.485, 15.041], [2.402, 4.037, 17.264], [5.901, 3.959, 18.826], [5.718, 7.88, 16.086], [8.708, 2.605, 17.572], [8.886, 0.522, 18.007], [3.801, 7.428, 16.995], [6.737, 0.266, 19.025], [2.943, 4.158, 20.916], [2.993, 5.91, 22.871], [2.99, 2.413, 22.878], [9.61, 5.904, 21.403], [1.527, 5.791, 18.996], [6.883, 6.771, 17.351], [1.09, 7.076, 16.638], [9.606, 9.407, 21.407], [6.941, 0.65, 22.507], [1.926, 1.778, 18.689], [5.799, 5.904, 22.926], [4.36, 5.907, 21.398], [4.698, 5.679, 19.308], [0.222, 4.155, 21.118], [7.323, 4.044, 17.341], [10.074, 9.252, 19.412], [1.697, 4.158, 22.505], [4.355, 9.408, 21.405], [5.795, 9.403, 22.933], [2.943, 0.664, 20.923], [10.343, 6.938, 14.022], [8.548, 9.976, 16.152], [4.373, 9.609, 16.049], [2.243, 10.134, 14.387], [8.371, 5.297, 15.033], [1.848, 9.005, 18.312], [0.352, 1.717, 13.084], [3.802, 8.94, 12.243], [3.435, 3.15, 16.069], [9.914, 2.162, 11.68], [5.599, 6.428, 14.888], [10.036, 8.561, 13.316], [6.52, 0.605, 16.958], [1.536, 6.623, 13.427], [3.625, 1.209, 18.642], [9.125, 6.51, 18.969], [6.395, 4.866, 15.692], [1.221, 8.432, 12.587], [8.516, 3.995, 13.82], [1.0, 0.014, 16.682]]}, "structure_after_r2SCAN": {"cell_angstrom": [10.5, 10.5, 28.0], "elements": "O O Si O O Si O O O O Si Si O Si O O Si Si Si O Si O O O Si Si O O O O Si Si O O O O Si O O O O O Si O Si Si O Si O O O O Si O O O O O O O O Si O Si Si Si O O Si O O O O O Hf O O O O O O Hf Hf Hf Hf O Hf Hf O O O O O O O Hf O Hf O O O O O O Hf O Hf Hf O O Hf O Hf O O O O O Hf Hf Hf O O Hf O O O Hf O O O Hf Hf O O Hf O O O O Hf Hf O O O Sc O O O O O O Al Al O Al O Al Al O Sc O Al O", "tags": "10011100110111100111001010010100011010000001010000110001011001111111010121122121211112211111222221211221122211222122111111112222111221221211222211111111111111111111", "positions_angstrom": [[9.971, 5.328, 10.657], [4.109, 6.675, 7.193], [1.584, 4.051, 7.717], [9.104, 8.602, 11.909], [7.276, 5.34, 10.836], [0.967, 4.633, 10.712], [2.352, 7.379, 5.44], [8.678, 5.124, 7.334], [4.302, 1.674, 9.982], [8.66, 3.468, 9.412], [1.629, 8.667, 6.161], [2.708, 8.624, 13.26], [2.601, 7.93, 10.074], [1.592, 8.974, 9.311], [9.409, 0.612, 10.869], [1.655, 8.47, 7.787], [7.398, 9.168, 8.25], [8.263, 6.969, 17.977], [5.798, 2.08, 13.814], [4.954, 4.152, 10.684], [3.836, 0.393, 6.018], [2.869, 3.189, 7.249], [1.855, 4.859, 14.538], [0.127, 3.354, 7.552], [4.095, 8.243, 10.643], [7.943, 5.652, 5.97], [7.91, 9.407, 5.15], [0.075, 9.0, 9.802], [6.96, 10.434, 7.329], [4.63, 9.549, 9.804], [5.672, 6.67, 7.613], [6.789, 10.482, 5.709], [5.194, 10.15, 5.468], [2.242, -0.025, 9.46], [5.721, 2.106, 12.202], [5.534, 3.272, 6.375], [9.258, 9.534, 10.62], [0.074, 8.82, 5.673], [6.182, 8.06, 8.309], [6.534, 6.389, 6.282], [7.602, 4.289, 5.097], [2.514, 9.981, 5.766], [3.943, 3.288, 6.019], [3.258, 2.775, 12.149], [9.007, 8.393, 5.875], [5.326, 0.047, 15.925], [3.984, 0.674, 7.624], [2.973, 6.073, 6.187], [8.116, 2.613, 7.0], [3.692, 1.853, 5.264], [0.728, 3.11, 11.222], [1.716, 4.51, 9.294], [9.042, 3.619, 7.848], [3.614, 4.779, 5.365], [7.008, 1.477, 5.064], [5.01, 6.878, 10.607], [8.846, 6.849, 5.323], [1.786, 5.256, 11.965], [8.715, 3.351, 11.98], [8.65, 8.45, 7.474], [5.913, 5.393, 8.581], [3.814, 0.351, 9.208], [4.782, 3.038, 14.638], [8.606, 4.438, 10.711], [4.54, 2.676, 11.226], [5.753, 5.464, 10.211], [10.328, 3.6, 14.105], [7.227, 2.748, 14.247], [7.038, 2.917, 5.834], [7.893, 9.45, 9.728], [1.665, 5.462, 6.938], [5.631, 0.589, 14.423], [0.788, 5.304, 22.766], [9.419, 7.563, 16.936], [1.264, 3.218, 18.618], [8.428, 7.045, 20.757], [5.708, 0.05, 20.952], [7.478, 8.298, 18.542], [8.472, 1.794, 22.711], [9.539, 1.254, 15.722], [0.782, 1.804, 22.771], [0.724, 0.556, 14.827], [0.616, 7.022, 18.458], [10.464, 5.145, 15.49], [3.53, 5.262, 17.785], [0.781, 8.807, 22.772], [7.18, 3.545, 22.338], [2.558, 8.332, 16.252], [4.935, 9.774, 18.729], [10.048, 9.398, 14.429], [2.903, 7.324, 14.265], [10.386, 3.658, 17.174], [8.428, 3.543, 20.753], [8.472, 8.79, 22.717], [5.707, 3.55, 20.948], [1.93, 7.055, 22.343], [0.458, 0.052, 20.955], [0.555, -0.192, 18.47], [3.178, 7.061, 20.756], [4.689, 1.997, 19.139], [7.289, 8.476, 15.213], [8.428, 0.042, 20.759], [5.707, 7.053, 20.95], [10.235, 1.848, 19.051], [1.735, 3.187, 13.307], [0.455, 7.055, 20.956], [4.592, 1.801, 21.238], [7.178, 7.046, 22.342], [7.322, 1.719, 18.902], [4.938, 3.88, 16.985], [1.928, 0.055, 22.346], [8.477, 5.289, 22.712], [9.843, 1.799, 21.24], [4.212, 1.045, 16.677], [6.031, 1.798, 22.766], [3.224, 8.806, 22.716], [2.22, 2.072, 14.948], [2.592, 3.506, 17.162], [6.069, 3.376, 18.683], [5.885, 7.373, 15.954], [8.891, 2.089, 17.447], [9.054, -0.015, 17.856], [3.992, 6.949, 16.922], [6.952, -0.291, 18.852], [3.179, 3.553, 20.752], [3.229, 5.305, 22.707], [3.226, 1.808, 22.714], [9.845, 5.299, 21.24], [1.73, 5.249, 18.883], [7.039, 6.194, 17.187], [1.322, 6.611, 16.558], [9.841, 8.802, 21.243], [7.177, 0.045, 22.343], [2.123, 1.22, 18.551], [6.035, 5.299, 22.762], [4.596, 5.302, 21.234], [4.896, 5.106, 19.164], [0.457, 3.55, 20.954], [7.47, 3.478, 17.203], [10.218, 8.687, 19.24], [1.933, 3.552, 22.341], [4.591, 8.802, 21.241], [6.03, 8.798, 22.769], [3.178, 0.059, 20.759], [10.46, 6.577, 13.964], [8.728, 9.437, 16.014], [4.571, 9.11, 15.868], [2.398, 9.77, 14.34], [8.471, 4.922, 14.972], [2.035, 8.537, 18.236], [0.505, 1.406, 13.012], [3.914, 8.742, 12.197], [3.636, 2.643, 15.974], [10.023, 1.94, 11.667], [5.696, 5.927, 14.764], [10.146, 8.169, 13.196], [6.71, 0.083, 16.783], [1.668, 6.274, 13.424], [3.807, 0.618, 18.496], [9.334, 5.949, 18.774], [6.523, 4.386, 15.604], [1.346, 8.084, 12.538], [8.641, 3.638, 13.778], [1.122, -0.498, 16.562]]}, "run_times": ["melt and quench of 2 cells with the learned potential PET-MAD, 64 runs (164 atoms): 2,439 to 7,395 s each on 4 vCPUs (AMD EPYC, Intel Xeon).", "r²SCAN relaxation, 128 runs (164 atoms): 96 to 941 s each on 16 vCPUs (AMD EPYC, Intel Xeon).", "HSE06 single point, 4 runs (164 atoms): 360 to 808 s each on 16 vCPUs (AMD EPYC, Intel Xeon)."]}